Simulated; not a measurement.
{"formula": "CrSb2", "space_group": "Pnnm", "property": "the elastic constants, and the bulk, shear and Young's moduli, in a hybrid", "method": {"name": "small strains in a hybrid, starting from the crystal as relaxed in PBE0", "program": "dft", "run_in": "PBE0", "in_general": "The crystal is strained slightly along each independent direction, in the hybrid that relaxed it and its own magnetic order. Each cell's atoms are relaxed on a coarse k-mesh, and r²SCAN's change of stress on a fine one corrects for that, except in a magnetic or correlated insulator, or where a strain nearly closes r²SCAN's gap. The moduli are Hill's means at 0 K. The DFT code relaxes the crystal and each strained cell's atoms, and gives the stresses. Our own scripts combine them and fit the constants.", "caveats": ["The DFT code strained the relaxed crystal in PBE0. Its largest moment is 3.42 μB. Its stresses are corrected for a coarse k-mesh by runs of r²SCAN.", "Those differ slightly, which adds to the error of any difference between the runs, and can by itself fail a check."]}, "caution": "Some of these results are doubtful; see the notes after them.", "values": {"bulk_modulus_in_GPa": 66, "shear_modulus_in_GPa": 45, "Young's_modulus_in_GPa": 109}, "structure": {"cell": {"a": 6.181, "b": 6.99, "c": 3.258}, "sites": [["Cr", "2a", 0, 0, 0], ["Sb", "4g", 0.1701, 0.3647, 0]], "relaxed_in": "PBE0", "starting_structure": "a measured one from the Crystallography Open Database"}, "notes_on_the_results": {"notes": ["The DFT code strained the relaxed crystal in PBE0. Its largest moment is 3.42 μB. Its stresses are corrected for a coarse k-mesh by runs of r²SCAN. r²SCAN has next to no gap there, so that correction is rough. With unscreened exchange a metal's shear constants may be further off. HSE06 is poor for d metals. In a magnetic alloy or element, PBE0 has several states of the d orbitals, and one of lower symmetry may lie below this one. In our tests in HSE06 one did in four of eight such metals, by 0.04 to 0.21 eV per atom.", "Elastic constants in GPa (atoms relaxed under strains of about 2%, x along a and y in the plane of a and b, averaged over magnetic domains): C₁₁ = 118, C₁₂ = 30.8, C₁₃ = 44.7, C₂₂ = 144, C₂₃ = 25.3, C₃₃ = 132, C₄₄ = 28.9, C₅₅ = 43.3, C₆₆ = 61.6.", "A polycrystal, by Hill's mean: bulk modulus 66.2 GPa, shear modulus 44.7 GPa, Young's modulus 109 GPa, Poisson's ratio 0.22.", "With 24 k-points on the coarse mesh in place of 20, the bulk and shear moduli are 65.9 and 42.1 GPa, and single strains' stiffnesses move by up to 19%.", "Held at the hybrid's lattice and not its own, and with its atoms relaxed, r²SCAN gives a bulk modulus of 65.7 GPa and a shear modulus of 44.8 GPa."], "on_the_method": {"caveats": ["With 24 k-points on the coarse mesh in place of 20, the bulk and shear moduli are 65.9 and 42.1 GPa, and single strains' stiffnesses move by up to 19%.", "r²SCAN has next to no gap there, so that correction is rough. With unscreened exchange a metal's shear constants may be further off. HSE06 is poor for d metals. In a magnetic alloy or element, PBE0 has several states of the d orbitals, and one of lower symmetry may lie below this one. In our tests in HSE06 one did in four of eight such metals, by 0.04 to 0.21 eV per atom."]}}, "run_times": {"this_calculation": ["r²SCAN relaxation in a fixed cell for the elastic constants, 9 runs (12 atoms, 504 k-points, spin-polarised): from 2.9 min (4 steps) to 8.6 min (6 steps) on 16 vCPUs, summing to 44 min.", "PBE0 relaxation in a fixed cell for the elastic constants, 9 runs (12 atoms, 20 k-points, spin-polarised, 3 steps): 3.8 to 11 min each on 16 vCPUs, summing to 63 min.", "r²SCAN single point for the elastic constants, 17 runs (12 atoms, spin-polarised): from 5 s (20 k-points) to 12 s (24 k-points) on 4 vCPUs, summing to 2.4 min.", "r²SCAN single point for the elastic constants, 9 runs (12 atoms, 504 k-points, spin-polarised): 28 to 98 s each on 16 vCPUs, summing to 7.8 min.", "PBE0 single point for the elastic constants, 8 runs (12 atoms, 24 k-points, spin-polarised): 1.9 to 4.2 min each on 16 vCPUs, summing to 25 min.", "Together these used 38 vCPU-hours."]}}